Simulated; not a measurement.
{"formula": "Ba6Nb2O11", "space_group": "P1", "property": "Pockels effect", "method": {"name": "r²SCAN perturbation theory for χ⁽²⁾, the Raman tensors, the Born charges and the vibrations at Γ, in a clamped cell at 0 K and at low optical frequency", "program": "The DFT code, with our own scripts for combining those by Veithen, Gonze and Ghosez's formula", "known_error": "In our tests on ten bulk crystals with gaps over 1.5 eV in r²SCAN, a main entry was typically 16% from the measured one and 0.6 to 1.3 times it, but three or four times off against films of AlN and GaN, and other entries were rougher."}, "notes": ["r is in Voigt's notation, with x along a and y in the plane of a and b. Symmetry gives the entries that aren't listed, and all change sign in the inverted crystal.", "Each largest value is over all polarisations of the light and directions of the field. The field's sense, which isn't given, is the one that makes r positive, and its parts' signs follow that.", "A field E changes the refractive index n by −n³rE/2.", "The electrons' and the ions' parts are given for the six largest entries only.", "The remaining notes are on the crystal's structure and ground state.", "In a wide-gap oxide of Ti, V, Nb, Ta, Mo or W, the gap in r²SCAN is typically 0 to 15% below the measured edge of absorption, by our tests."], "structure": {"cell": {"a": 6.188, "b": 6.196, "c": 20.402, "alpha": 91.09, "beta": 97.44, "gamma": 119.54}, "sites": [["Ba", "1a", 0, 0, 0], ["Ba", "1a", 0.0391, 0.4949, 0.6838], ["Ba", "1a", 0.1097, 0.0774, 0.1837], ["Ba", "1a", 0.1797, 0.0384, 0.3732], ["Ba", "1a", 0.2681, 0.6294, 0.8735], ["Ba", "1a", 0.3885, 0.1807, 0.7159], ["Ba", "1a", 0.4752, 0.7615, 0.2161], ["Ba", "1a", 0.5282, 0.7223, 0.4058], ["Ba", "1a", 0.6174, 0.2939, 0.9053], ["Ba", "1a", 0.659, 0.8078, 0.5894], ["Ba", "1a", 0.7249, 0.3666, 0.0888], ["Ba", "1a", 0.9385, 0.4379, 0.5006], ["Nb", "1a", 0.2952, 0.1173, 0.5447], ["Nb", "1a", 0.3641, 0.6821, 0.0447], ["Nb", "1a", 0.7561, 0.3992, 0.2947], ["Nb", "1a", 0.8281, 0.8347, 0.7946], ["O", "1a", 0.0058, 0.5313, 0.3712], ["O", "1a", 0.0275, 0.4567, 0.9885], ["O", "1a", 0.1259, 0.8378, 0.6024], ["O", "1a", 0.1973, 0.9927, 0.8256], ["O", "1a", 0.1991, 0.7991, 0.1048], ["O", "1a", 0.2346, 0.3456, 0.6014], ["O", "1a", 0.3136, 0.4092, 0.1038], ["O", "1a", 0.3648, 0.8955, 0.4895], ["O", "1a", 0.4165, 0.9578, 0.9868], ["O", "1a", 0.4411, 0.4004, 0.2946], ["O", "1a", 0.4591, 0.6219, 0.7634], ["O", "1a", 0.4641, 0.387, 0.4854], ["O", "1a", 0.5226, 0.5571, 0.985], ["O", "1a", 0.5734, 0.0609, 0.3259], ["O", "1a", 0.6245, 0.2343, 0.6042], ["O", "1a", 0.7032, 0.9018, 0.0988], ["O", "1a", 0.7678, 0.9583, 0.8715], ["O", "1a", 0.8066, 0.2653, 0.2181], ["O", "1a", 0.8288, 0.5202, 0.7948], ["O", "1a", 0.8851, 0.738, 0.2636], ["O", "1a", 0.8872, 0.01, 0.7181], ["O", "1a", 0.9589, -0.0014, 0.4858]], "relaxed_in": "r²SCAN", "starting_structure": "a guess, made by putting other elements into another crystal's structure, and relaxing or resizing it with learned potentials"}, "values": {"largest_r_pm_per_V": 1.49, "largest_n3r_pm_per_V": 12.2, "largest_n3r_over_the_permittivity_along_the_field_pm_per_V": 0.49, "of_the_largest_r": {"light_polarised": "at θ = 87° from z and φ = −109° from x", "field": "at θ = 81° from z and φ = −127° from x", "electrons_part_pm_per_V": 0.25, "ions_part_pm_per_V": 1.24, "clamped_permittivity_along_the_field": 25.0, "vibrations_that_give_most": [{"frequency_cm-1": 132, "part_pm_per_V": 0.37, "kinetic_energy": "57% on O, 32% on Ba and 10% on Nb"}]}, "of_the_largest_n3r_over_the_permittivity": {"light_polarised": "at θ = 86° from z and φ = −108° from x", "field": "at θ = 72° from z and φ = −130° from x", "refractive_index": 2.014, "r_pm_per_V": 1.47, "electrons_part_pm_per_V": 0.22, "ions_part_pm_per_V": 1.25, "clamped_permittivity_along_the_field": 24.5, "vibrations_that_give_most": [{"frequency_cm-1": 132, "part_pm_per_V": 0.35, "kinetic_energy": "57% on O, 32% on Ba and 10% on Nb"}]}, "r_pm_per_V": {"r22": 1.1, "r21": 0.64, "r32": -0.55, "r52": 0.48, "r61": 0.45, "r13": 0.4, "r23": -0.38, "r62": 0.28, "r43": 0.27, "r51": 0.24, "r11": 0.2, "r12": 0.2, "r42": -0.19, "r41": -0.14, "r63": 0.13, "r53": 0.05, "r31": -0.03, "r33": -0.01}, "electrons_parts_pm_per_V": {"r22": 0.18, "r21": 0.1, "r32": -0.17, "r52": 0.01, "r61": 0.06, "r13": -0.03}, "ions_parts_pm_per_V": {"r22": 0.92, "r21": 0.54, "r32": -0.38, "r52": 0.47, "r61": 0.39, "r13": 0.43}, "refractive_indices_for_light_polarised": {"at θ = 79° from z and φ = 145° from x": 1.993, "at θ = 65° from z and φ = −120° from x": 2.016, "at θ = 28° from z and φ = 34° from x": 2.018}}, "ground_state": {"method": "r²SCAN", "program": "dft", "energy_above_hull_meV_per_atom": 0, "magnetic_order": "none"}, "notes_on_the_results": {"notes": ["The electrons' response keeps r²SCAN's own gap, which is about 4.0 eV on its k-mesh, though a mesh can miss the band edges. The cell is clamped, as above its acoustic resonances, so the part that a piezoelectric strain adds is left out.", "The product n³r is largest for about the same light and field as r."]}, "run_times": {"this_property": ["r²SCAN DFPT Raman tensors and χ⁽²⁾ with their ground state (38 atoms, 9 k-points, 32-point k-mesh for the density and further k-points of its own for the field's response): 7.0 min on 16 vCPUs (Intel Xeon).", "r²SCAN DFPT Γ-point phonons, permittivity and Born charges with their ground state (38 atoms, 16 k-points, further k-points of its own for the field's response): 5.3 min on 16 vCPUs (Intel Xeon).", "Together these used 3.3 vCPU-hours."]}}